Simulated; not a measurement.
{"formula": "K3Na(SeO4)2", "space_group": "P-3m1", "property": "lattice thermal conductivity", "of": {"temperature_K": 300}, "method": {"name": "harmonic phonons by finite displacements in r²SCAN", "program": "Our DFT code for the forces and phonopy 4.13 for the interpolation, with our own scripts for the force constants and sums", "known_error": "In our tests of r²SCAN, 11 of 136 crystals with a measured structure had an imaginary mode, and in 7 crystals whose lowest mode was at 20i to 73i cm⁻¹, VASP's lay within 9 cm⁻¹ of it."}, "notes": ["The remaining notes are on the crystal's structure and ground state.", "A measured crystal that otherwise matches it is reported with a distortion to a lower symmetry, which the calculated one lacks.", "The gap in r²SCAN is typically 20 to 30% too narrow, by our tests."], "caution": "Some of these results are doubtful; see the notes after them.", "values": {"conductivity_W_per_m_K": null}, "structure": {"cell": {"a": 5.84, "c": 7.478}, "sites": [["K", "1a", 0, 0, 0], ["K", "2d", "1/3", "2/3", 0.3373], ["Na", "1b", 0, 0, 0.5], ["Se", "2d", "1/3", "2/3", 0.778], ["O", "2d", "1/3", "2/3", 0.9956], ["O", "6i", 0.181, 0.819, 0.698]], "relaxed_in": "r²SCAN", "starting_structure": "a calculated one from the Materials Project"}, "ground_state": {"method": "r²SCAN", "program": "our DFT code", "energy_above_hull_meV_per_atom": 0, "magnetic_order": "none"}, "notes_on_the_results": {"notes": ["No conductivity was calculated, since the Boltzmann equation needs every phonon to be real.", "There are imaginary modes at 1 of the 4 wavevectors that were calculated. The lowest calculated mode is 36i cm⁻¹ at A. It has 64% of its kinetic energy on O and 33% on K. So the crystal would distort at 0 K, unless zero-point motion prevents it. Heat can make such a structure stable, which harmonic phonons can't show."]}, "run_times": {"this_property": ["Our DFT code, r²SCAN single point, 15 runs (14 atoms, 4×4×4 k-mesh): 10 to 27 s each on 4 vCPUs (AMD EPYC), summing to 5.1 min.", "Our DFT code, r²SCAN single point, 34 runs (28 atoms, 32 k-points): 9 to 19 s each on 16 vCPUs (AMD EPYC), summing to 8.2 min.", "Our DFT code, r²SCAN DFPT permittivity and Born charges with their ground state (14 atoms, 48 k-points, further k-points of its own for the field's response): 12 s on 16 vCPUs (AMD EPYC).", "phonopy, phonon spectrum and thermal properties from given force constants (14 atoms): 4 s on 4 vCPUs (AMD EPYC).", "phonopy, phonon density of states from given force constants (14 atoms): 2 s on 4 vCPUs (AMD EPYC).", "Together these used 2.6 vCPU-hours."]}}